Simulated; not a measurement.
{"material": "amorphous B₀.₈Al₀.₂O₁.₅ on Si", "family": "amorphous insulators on silicon, germanium and other cubic channels", "design": {"channel": "Si", "host": "B", "guest": "Al", "share": 0.2, "nitrogen": 0}, "what": "one cell of amorphous B₀.₈Al₀.₂O₁.₅", "formula": "Al10B40O75", "method": "Quenched from the melt with the learned potential PET-MAD, which also gave the vibrations, and relaxed with its cell in r²SCAN (our DFT code). The gap with vibrations is from one snapshot, so its difference from the gap at rest is noisy. A gap is at Γ. It passes over one filled level for every 20 anions, and up to as many empty ones that are spread over fewer than ten atoms. The optical permittivity is from r²SCAN in VASP.", "check_against_measurements": {"summary": "This method failed its check, against internal photoemission from one group on 12 channels and photoemission from seven groups on silicon. Between channels, a change in the insulator's conduction edge over the channel's valence edge was 0.68 eV off (root mean square), where 0.5 was allowed and predicting no change gives 0.70. A change of insulator was 0.69 eV off for electrons, against 0.64, and 0.87 for holes, against 0.92. Without silica, both were about twice as far off as predicting no change. Against internal photoemission, the conduction edges of insulators other than silica lay 0.5 eV too low on silicon, on average, and 0.5 eV too high on germanium. Barriers for holes were 0.7 eV too high on average, and Al₂O₃'s and HfO₂'s on silicon 0.9 to 2.3 eV too high. Nine of the alloy channels weren't compared, SiGe among them. The channel's gap, which the barrier for electrons subtracts, is unchecked, as are the density, the permittivity and the bonds.", "properties": {}}, "caveats": ["By our own rule, a cell is partly crystallised if its cations' strongest Bragg peak is over half a perfect crystal's. Glassy ones have 0.15 to 0.4 of it, and some lie between.", "The hybrid's gaps of these glasses can miss those of real films by about 2 eV either way. Silica's is 9.9 eV against a measured 8.9 (Afanas'ev and Stesmans, 2000)."], "quench_ps": 13.8, "partly_crystallised": false, "density_g_cm3": 1.885, "optical_permittivity_zz": 2.115, "gap_ev": {"r2scan": 5.596, "hse06": 6.737, "dielectric_dependent_pbe0": 9.769, "dielectric_dependent_pbe0_with_vibrations": 9.098}, "cations": {"Al": {"anions_around": 4.2, "median_bond_angstrom": 1.746}, "B": {"anions_around": 3.0, "median_bond_angstrom": 1.368}}, "largest_force_left_ev_angstrom": 0.029, "structure_from_learned_potential": {"lattice_angstrom": [[12.071, 0.0, 0.0], [0.0, 12.071, 0.0], [0.0, 0.0, 12.071]], "sites_fractional": [["B", 0.1219, 0.3833, 0.1359], ["O", 0.3975, 0.6771, 0.5312], ["O", 0.3446, 0.9438, 0.0092], ["O", 0.7426, 0.7925, 0.6485], ["O", 0.3971, 0.1615, 0.1966], ["O", 0.4947, 0.2938, 0.3793], ["O", 0.9926, 0.1301, 0.8035], ["B", 0.9443, 0.2971, 0.0015], ["O", 0.2211, 0.4568, 0.8215], ["O", 0.3185, 0.307, 0.9034], ["O", 0.9645, 0.825, 0.2369], ["O", 0.3, 0.0729, 0.8167], ["O", 0.8944, 0.8921, 0.7267], ["O", 0.1097, 0.3156, 0.367], ["B", 0.9496, 0.2355, 0.8004], ["O", 0.9173, 0.2944, 0.8907], ["B", 0.2867, 0.9877, 0.5886], ["B", 0.9865, 0.6437, 0.9518], ["B", 0.6624, 0.5698, 0.9163], ["B", 0.6686, 0.3678, 0.6121], ["O", 0.0318, 0.5403, 0.6059], ["B", 0.8829, 0.8888, 0.198], ["B", 0.0698, 0.4758, 0.5258], ["Al", 0.7012, 0.0339, 0.235], ["B", 0.5882, 0.2938, 0.4411], ["B", 0.8555, 0.3615, 0.675], ["B", 0.4274, 0.3799, 0.3447], ["O", 0.6599, 0.4813, 0.3456], ["O", 0.1877, 0.6427, 0.0003], ["Al", 0.9198, 0.4976, 0.1368], ["B", 0.8435, 0.7973, 0.6955], ["B", 0.5572, 0.1562, 0.8401], ["O", 0.0156, 0.214, 0.0393], ["O", 0.4903, 0.8994, 0.1464], ["B", 0.7542, 0.4577, 0.2871], ["B", 0.2434, 0.7061, 0.2681], ["Al", 0.4788, 0.4886, 0.0428], ["O", 0.2251, 0.123, 0.3331], ["O", 0.1231, 0.7804, 0.7061], ["O", 0.6183, 0.0869, 0.9131], ["B", 0.6334, 0.0806, 0.0208], ["O", 0.6878, 0.6327, 0.0061], ["Al", 0.297, 0.0671, 0.9573], ["O", 0.7746, 0.3312, 0.6019], ["B", 0.3955, 0.2811, 0.9794], ["O", 0.8972, 0.9238, 0.0763], ["Al", 0.963, 0.5709, 0.7247], ["O", 0.9105, 0.705, 0.7243], ["O", 0.6148, 0.7361, 0.1547], ["O", 0.3522, 0.5499, 0.031], ["B", 0.4202, 0.8802, 0.0524], ["B", 0.5631, 0.5357, 0.3726], ["O", 0.4621, 0.487, 0.3547], ["Al", 0.2819, 0.2271, 0.2555], ["Al", 0.5427, 0.3979, 0.8071], ["O", 0.8495, 0.468, 0.7209], ["O", 0.4892, 0.1069, 0.7677], ["O", 0.4083, 0.1649, 0.0017], ["O", 0.3031, 0.6903, 0.3618], ["B", 0.7321, 0.529, 0.7204], ["O", 0.5956, 0.0072, 0.3264], ["O", 0.5691, 0.5452, 0.1375], ["B", 0.9652, 0.0444, 0.8697], ["B", 0.201, 0.8021, 0.6275], ["O", 0.1375, 0.7484, 0.2763], ["O", 0.1141, 0.8573, 0.1127], ["O", 0.7263, 0.0235, 0.0673], ["O", 0.1843, 0.1145, 0.0333], ["B", 0.4588, 0.1479, 0.1102], ["Al", 0.0246, 0.8718, 0.0066], ["O", 0.2313, 0.0108, 0.4926], ["O", 0.0213, 0.5684, 0.8666], ["O", 0.9924, 0.7559, 0.9222], ["O", 0.5711, 0.4972, 0.9171], ["O", 0.8649, 0.0499, 0.9285], ["B", 0.0757, 0.8102, 0.2072], ["O", 0.1294, 0.3817, 0.551], ["O", 0.6813, 0.2424, 0.4077], ["Al", 0.0099, 0.8206, 0.7798], ["O", 0.7958, 0.926, 0.2489], ["B", 0.2147, 0.1105, 0.4425], ["O", 0.1689, 0.2746, 0.1511], ["O", 0.3619, 0.0619, 0.6304], ["B", 0.3041, 0.7055, 0.4743], ["O", 0.4644, 0.7764, 0.0203], ["O", 0.4084, 0.4214, 0.7717], ["O", 0.9017, 0.3761, 0.0646], ["B", 0.5085, 0.6802, 0.5135], ["O", 0.2127, 0.7374, 0.5344], ["B", 0.6263, 0.6335, 0.1032], ["O", 0.7257, 0.5799, 0.8252], ["O", 0.8169, 0.532, 0.2301], ["B", 0.7432, 0.2499, 0.3119], ["O", 0.7904, 0.3492, 0.2827], ["O", 0.6475, 0.4347, 0.7071], ["B", 0.5314, 0.7966, 0.1141], ["O", 0.5691, 0.1142, 0.1087], ["O", 0.0464, 0.496, 0.4125], ["O", 0.126, 0.4281, 0.0377], ["O", 0.5676, 0.6338, 0.4267], ["O", 0.7264, 0.5972, 0.6281], ["O", 0.7633, 0.1605, 0.2492], ["O", 0.5722, 0.7201, 0.5988], ["O", 0.9535, 0.6102, 0.0513], ["B", 0.8291, 0.0003, 0.0207], ["B", 0.6796, 0.7019, 0.6231], ["O", 0.5837, 0.3427, 0.5463], ["B", 0.5333, 0.9361, 0.3755], ["B", 0.3154, 0.3987, 0.8287], ["O", 0.2688, 0.8919, 0.6438], ["Al", 0.1562, 0.5211, 0.9289], ["O", 0.0589, 0.4379, 0.2207], ["O", 0.4593, 0.3461, 0.0418], ["O", 0.5795, 0.265, 0.8433], ["B", 0.0714, 0.4171, 0.3375], ["O", 0.2914, 0.6753, 0.17], ["O", 0.1844, 0.2, 0.5099], ["B", 0.1428, 0.2975, 0.4774], ["B", 0.1226, 0.1969, 0.0688], ["B", 0.2774, 0.6272, 0.0675], ["O", 0.3275, 0.3558, 0.3003], ["O", 0.0341, 0.9534, 0.8848], ["B", 0.381, 0.0794, 0.7403], ["O", 0.9351, 0.286, 0.6995], ["O", 0.4757, 0.8696, 0.4267]]}, "structure_after_r2scan": {"lattice_angstrom": [[12.089, 0.257, 0.098], [0.257, 12.228, 0.494], [0.098, 0.494, 11.361]], "sites_fractional": [["B", 0.1185, 0.3738, 0.1333], ["O", 0.4259, 0.673, 0.5313], ["O", 0.3941, 0.9791, 0.075], ["O", 0.7578, 0.8119, 0.594], ["O", 0.3985, 0.1713, 0.2151], ["O", 0.4651, 0.2851, 0.4118], ["O", 0.9912, 0.1336, 0.7816], ["B", 0.9488, 0.2929, 0.9884], ["O", 0.2215, 0.4873, 0.8004], ["O", 0.3203, 0.3286, 0.8841], ["O", 0.9576, 0.8123, 0.253], ["O", 0.331, 0.0528, 0.8366], ["O", 0.8961, 0.9023, 0.6947], ["O", 0.0888, 0.3036, 0.3897], ["B", 0.9512, 0.2404, 0.7771], ["O", 0.9185, 0.2948, 0.872], ["B", 0.3005, 0.9653, 0.6155], ["B", 0.9723, 0.6436, 0.9521], ["B", 0.6685, 0.575, 0.8998], ["B", 0.6702, 0.3845, 0.5969], ["O", 0.0514, 0.5495, 0.6021], ["B", 0.8708, 0.8745, 0.2099], ["B", 0.0853, 0.4784, 0.5269], ["Al", 0.6719, 0.0007, 0.259], ["B", 0.5679, 0.2816, 0.4597], ["B", 0.8598, 0.3799, 0.6452], ["B", 0.4023, 0.371, 0.3583], ["O", 0.6335, 0.435, 0.3356], ["O", 0.1719, 0.6437, 0.9984], ["Al", 0.9111, 0.4789, 0.1372], ["B", 0.8511, 0.8124, 0.6574], ["B", 0.5554, 0.1811, 0.8278], ["O", 0.0247, 0.2093, 0.0276], ["O", 0.5699, 0.9068, 0.1742], ["B", 0.7359, 0.4141, 0.2853], ["B", 0.2414, 0.6972, 0.2766], ["Al", 0.4765, 0.5054, 0.0328], ["O", 0.2234, 0.1163, 0.3654], ["O", 0.1306, 0.7813, 0.7183], ["O", 0.6094, 0.1037, 0.9082], ["B", 0.6315, 0.0944, 0.0224], ["O", 0.6988, 0.625, 0.9959], ["Al", 0.3174, 0.0713, 0.9814], ["O", 0.7773, 0.3581, 0.5702], ["B", 0.3908, 0.3029, 0.9728], ["O", 0.8884, 0.9203, 0.0807], ["Al", 0.9638, 0.582, 0.7114], ["O", 0.9147, 0.7175, 0.6988], ["O", 0.6576, 0.7188, 0.1624], ["O", 0.3541, 0.5764, 0.0095], ["B", 0.4652, 0.9014, 0.1088], ["B", 0.5467, 0.5088, 0.3547], ["O", 0.4411, 0.475, 0.3464], ["Al", 0.2751, 0.2202, 0.2751], ["Al", 0.5441, 0.421, 0.789], ["O", 0.8545, 0.4808, 0.6945], ["O", 0.4868, 0.1451, 0.7486], ["O", 0.4045, 0.1881, 0.0071], ["O", 0.3128, 0.6822, 0.3674], ["B", 0.7384, 0.5465, 0.6917], ["O", 0.5793, 0.9914, 0.3792], ["O", 0.5637, 0.5542, 0.1342], ["B", 0.9614, 0.0478, 0.8561], ["B", 0.2215, 0.7878, 0.647], ["O", 0.1358, 0.7396, 0.2954], ["O", 0.1049, 0.8473, 0.114], ["O", 0.7231, 0.0311, 0.0667], ["O", 0.1935, 0.1068, 0.0476], ["B", 0.4577, 0.163, 0.1198], ["Al", 0.0121, 0.8642, 0.0047], ["O", 0.2146, 0.0032, 0.5448], ["O", 0.011, 0.5747, 0.8629], ["O", 0.9742, 0.7567, 0.9198], ["O", 0.5746, 0.5119, 0.9026], ["O", 0.8634, 0.0584, 0.9213], ["B", 0.069, 0.7998, 0.2193], ["O", 0.1432, 0.3823, 0.5631], ["O", 0.6509, 0.215, 0.4253], ["Al", 0.0051, 0.8259, 0.7675], ["O", 0.778, 0.8986, 0.2622], ["B", 0.206, 0.1035, 0.4823], ["O", 0.1636, 0.264, 0.1582], ["O", 0.3836, 0.0351, 0.6376], ["B", 0.3232, 0.6975, 0.4842], ["O", 0.4775, 0.7913, 0.0891], ["O", 0.4115, 0.4553, 0.7507], ["O", 0.9055, 0.3687, 0.054], ["B", 0.5272, 0.674, 0.4783], ["O", 0.2353, 0.7222, 0.5556], ["B", 0.6407, 0.6258, 0.1015], ["O", 0.7311, 0.5919, 0.8016], ["O", 0.7998, 0.493, 0.2318], ["B", 0.7205, 0.2113, 0.328], ["O", 0.7727, 0.3065, 0.2862], ["O", 0.6527, 0.4597, 0.684], ["B", 0.5772, 0.7948, 0.148], ["O", 0.5675, 0.1269, 0.1158], ["O", 0.0556, 0.4944, 0.4069], ["O", 0.1333, 0.4229, 0.0289], ["O", 0.5685, 0.6064, 0.3966], ["O", 0.7371, 0.6183, 0.591], ["O", 0.7416, 0.1198, 0.2749], ["O", 0.6, 0.7479, 0.5146], ["O", 0.9399, 0.6024, 0.0578], ["B", 0.8238, 0.0048, 0.0201], ["B", 0.6989, 0.7249, 0.5659], ["O", 0.579, 0.3428, 0.5579], ["B", 0.4887, 0.9423, 0.402], ["B", 0.317, 0.4274, 0.8075], ["O", 0.301, 0.8617, 0.6671], ["Al", 0.151, 0.5312, 0.9191], ["O", 0.0484, 0.4238, 0.2183], ["O", 0.4501, 0.3667, 0.035], ["O", 0.5811, 0.2866, 0.8308], ["B", 0.0651, 0.407, 0.343], ["O", 0.2801, 0.6653, 0.1713], ["O", 0.1779, 0.1935, 0.5465], ["B", 0.1382, 0.2918, 0.5015], ["B", 0.1267, 0.1897, 0.0734], ["B", 0.2682, 0.6323, 0.0606], ["O", 0.3017, 0.3504, 0.3158], ["O", 0.0244, 0.9505, 0.8722], ["B", 0.3999, 0.0755, 0.7432], ["O", 0.9384, 0.2987, 0.6689], ["O", 0.4013, 0.8946, 0.4165]]}, "run_times": ["r²SCAN and HSE06 on the channel's crystal in our DFT code (8 atoms): 26 s on 16 vCPUs (Intel Xeon).", "melt, quench and vibrations of the glass with PET-MAD, 6 runs (125 atoms): 2,141 to 2,921 s each on 4 vCPUs (AMD EPYC).", "r²SCAN relaxation of the glass in our DFT code, 6 runs (125 atoms): 354 to 1,582 s each on 16 vCPUs (AMD EPYC, Intel Xeon).", "levels of the glass in our DFT code, once with HSE06 and twice with dielectric-dependent PBE0, 6 runs (125 atoms): 179 to 398 s each on 16 vCPUs (AMD EPYC, Intel Xeon).", "melt and quench of the insulator on the channel with PET-MAD, 10 runs (254 atoms): 858 to 1,445 s each on 16 vCPUs (AMD EPYC, Intel Xeon).", "r²SCAN relaxation of the stack in our DFT code, 10 runs (254 atoms): 155 to 271 s each on 16 vCPUs (AMD EPYC, Intel Xeon)."]}